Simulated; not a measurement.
{"defect": "a vacancy of O", "place": "0.1 Å into the amorphous SiO₂ from interface 3, the second interface of SiO₂ with HfO₂", "stack": "HfO₂/SiO₂ on Si(001) (model 2)", "series": ["the O vacancy in a stack of HfO₂/SiO₂ on Si(001) (model 2), by its depth at interface 3, the second interface of SiO₂ with HfO₂"], "model": "The clean cell has 289 atoms and is 10.9 × 10.9 Å in the plane. It repeats 16 Å of Si, 6 Å of amorphous SiO₂, 11 Å of amorphous HfO₂ and 6 Å of amorphous SiO₂, with no vacuum. The cell is a periodic stack of 16 Å of Si(001), at its own r²SCAN lattice in the plane, and 11 Å of amorphous HfO₂, of about 9.3 g/cm³, with 6 Å of amorphous SiO₂ between them on each side. The channel's two faces have 24 Si–O and 4 Si–H bonds, and 2 Si–Si between their own atoms. The film has just enough oxygen to close every shell. The learned potentials NEP89 and PET-MAD melted the film and cooled it over about 160 ps, with restraints that kept the faces' chosen bonds, the layers and a small dipole, and kept it from crystallising. It was chosen from several such quenches for a clean gap and a weak field in the channel, in r²SCAN. r²SCAN made and undid 48 defects in it, to let it settle, and relaxed its atoms and its period. A real interface has many local structures, and this is only one model. The disorder of so small a cell leaves a built-in field of about 0.6 V/nm in the film, in HSE06, which shifts its levels with depth.", "method": "Plane-wave PAW DFT in our DFT code, with waves that fade out about a cutoff of 510 eV and end at 561, the one k-point (¼, ¼, ¼) and 0.01 eV of Gaussian smearing. The meta-GGA r²SCAN and the screened hybrid HSE06 each relaxed all the atoms, at a fixed lattice. The learned potential PET-MAD, which knows no charge, relaxed 42 starts near this site and proposed 8 forms. Rough neutral single points, and then the relaxed states' orbitals, suggested which charges could be stable with the Fermi level between about -1.6 and 2.7 eV on HSE06's scale below. No charge past ±4 was tried, nor past ±2 in a cell that differs from the clean one only by an O atom or an added H. r²SCAN relaxed the likeliest forms, and some that were built by rule, with the charge +2, +1 or 0. In each charge that it held, it also relaxed any new form among the lowest two that another learned potential found from those forms and 32 or more distortions. That search had two rounds, whose starts and forms are counted together, repeats included. The second had more and other distortions, and handed up to twice as many forms to r²SCAN. HSE06 relaxed the lowest of them and further starts, with the charge +2, +1 or 0. Each charge's lowest state was then solved again, in every functional, with a free spin and a search for lower electronic states. A charge counts only if it stays at the defect. Its periodic images are removed by this study's own solution of Komsa and Pasquarello's model, with a Gaussian charge and a fitted dipole between layers of calculated permittivity, lined up at the far atoms. As a check, HSE06 relaxed each state again in a cell of twice the area, without that search. A layer's band edges are calculated apart, in the same functional on a k-mesh, and lined up by the potential at its inner atoms. They are the bulk material's, and lack a thin layer's confinement, though a monolayer's are those of the lone sheet. A crystal's have r²SCAN's shift from spin–orbit coupling, which nothing else has, and a glass's lie in the tails of its bands. No energy has vibrations or temperature.", "known_errors": "Against 10 measured levels of dangling bonds at Si and SiC under SiO₂, HSE06 was 0.58 eV off on average (28% of the gap). That failed our check, as it did no better between like cases than predicting no change. On Si its +1/0 levels were on average 0.31 eV too low (28%), and its 0/−1 levels 0.13 eV too high (12%). On SiC those of a C adatom over a second-layer C, which may not be the measured centre, were 2.01 eV too high (62%). Against 46 measured levels of main-group defects in bulk crystals, placed in the middle of such stacks' channels, HSE06 gave a value for 43, and was 0.13 eV off on average (7% of the gap). That missed our marks, but beat predicting no change between like cases. Against 24 measured levels of transition metals placed likewise, HSE06 was 0.18 eV off on average (13% of the gap). That passed our check. Against 9 measured levels in insulators, which are less surely assigned, HSE06 gave a value for 7, and was 0.54 eV off on average (8% of the insulator's calculated gap), mostly too low. That missed our marks, but beat predicting no change between like cases. Against 36 measured valence offsets at insulators, HSE06 was 0.73 eV off on average (36% of their size), mostly too low. That missed our marks, but beat predicting no change between like cases. HSE06's isotropic hyperfine couplings were a median of 22% from 9 measured ones. That missed our marks, but beat predicting no change between like cases. This stack's HSE06 barrier for holes from Si into amorphous SiO₂, as a mean over its interfaces, is 0.63 eV (14%) under the median of 4 laboratories' measurements. This stack's HSE06 barrier for holes from amorphous HfO₂ into amorphous SiO₂, as a mean over its interfaces, is 0.32 eV (32%) under the median of 2 laboratories' measurements. This stack's HSE06 barrier for electrons from the valence edge of Si into amorphous SiO₂, as a mean over its interfaces, is 0.60 eV (14%) under the median of 2 laboratories' measurements. A 4×4 k-mesh moved r²SCAN's formation energies of seven defects by up to 0.03 eV (about 1%) in a stack on Si that is 12 Å wide, and a Si vacancy's by 0.18 eV (about 5%) in one of 11 Å. The search for forms had one round unless the method says two, and it can miss a lower one, above all in a glass. After one round, a harder search put some charge over 0.1 eV lower in r²SCAN in 18 of 70 random defects, by 0.55 eV on average (19% of those formation energies) and up to 1.3. After two, a third round did so in 8 of 50 others, by 0.47 eV on average (23% of those formation energies) and up to 1.0. A state with fewer than two unpaired electrons had our DFT code's light search for lower electronic states, and its standard one lowered none of 180 such states. In 139 defects, VASP's r²SCAN levels on the same structures differed by 0.02 eV on average (0.8% of the first layer's HSE06 gap).", "notes": ["In r²SCAN charge +2 lies 1.16 eV lower, by its relaxation alone, once the defect has moved to a site nearby, which isn't counted here.", "In HSE06 these atoms have left their sites in the clean stack, by up to 2.5 Å: in charge +2, O163. The energies and levels of such a charge include that rearrangement.", "In HSE06's charge +2 the stack has rebonded well beyond the defect, and an atom over 5 Å away has moved by over 1 Å. Its energy and levels include that rearrangement.", "A cell of twice the area moves HSE06's energy of charge +2 by -0.26 eV, so the values aren't converged to better than that.", "In a cell of twice the area, charge +2 relaxed to other bonds, which is part of its change there.", "The defect may have further levels in its own layer's wider gap, since a charge whose orbital lies in the bands of Si can't be kept on it here."], "conventions": "Edges, levels and orbitals count from each functional's own valence edge of Si, where that layer comes nearest to the defect. A formation energy has the Fermi level there, and exchanges atoms with O₂ molecules. Atoms keep their numbers in the clean stack. The near atoms' places count from the defect's centre, with z across the layers. Each is at its periodic image nearest that, so a bond may cross the cell's edge. An IAO charge is an atom's charge in our DFT code's intrinsic atomic orbitals. A distortion includes any shift of whole layers against each other, which so small a cell can exaggerate.", "the_site_in_the_clean_stack_in_HSE06": {"atoms": [{"atom": "O236", "bonds_angstrom": ["Si 1.605", "Hf 2.001"], "bond_angles_degrees": [149.4], "iao_charge": -0.88}], "distances_between_its_neighbours_angstrom": [3.48]}, "band_edges_eV": {"HSE06": {"Si": {"valence": 0.0, "conduction": 1.13}, "amorphous HfO₂": {"valence": -2.75, "conduction": 2.81}, "amorphous SiO₂": {"valence": -3.59, "conduction": 3.89}}, "HISS": {"Si": {"valence": 0.0, "conduction": 1.41}, "amorphous HfO₂": {"valence": -3.12, "conduction": 3.23}, "amorphous SiO₂": {"valence": -4.09, "conduction": 4.45}}, "TASK": {"Si": {"valence": 0.0, "conduction": 1.0}, "amorphous HfO₂": {"valence": -2.51, "conduction": 2.81}, "amorphous SiO₂": {"valence": -3.35, "conduction": 5.14}}, "r²SCAN": {"Si": {"valence": 0.0, "conduction": 0.76}, "amorphous HfO₂": {"valence": -2.27, "conduction": 2.17}, "amorphous SiO₂": {"valence": -3.01, "conduction": 3.35}}, "G₀W₀ from HSE06, in the bulk crystal, on HSE06's scale, with no like correction to the defect's levels": {"known_error": "G₀W₀'s edges aren't shown to be better than the hybrids'. It has no vertex terms or vibrations, its gap of Si is 1.41 eV, or 26% over the 1.12 measured at room temperature, and a start from r²SCAN made seven crystals' gaps 6 to 15% narrower.", "Si": {"valence": -0.55, "conduction": 0.86}}}, "lowest held charges as the Fermi level rises through the gap of Si": {"HSE06": ["+2", "0"], "HISS": ["+2", "0"], "TASK": ["+2", "0"], "r²SCAN": ["+2", "0"]}, "charge_transition_levels": [{"charges": "+2/0", "eV": {"HSE06": 0.64, "HISS": 0.78, "TASK": 0.39, "r²SCAN": 0.26}, "against Si": {"in the gap": ["HSE06", "HISS", "TASK", "r²SCAN"]}, "in_HSE06": {"both_charges_can_be_the_lowest": true, "mass_weighted_distortion_angstrom_root_u": 27.1, "note": "The two charges differ in their bonds, so the distortion and any relaxation energy include that rebonding, which may have a barrier.", "from the edges of Si, eV": {"over_valence": 0.64, "under_conduction": 0.49}, "from the edges of amorphous HfO₂, eV": {"over_valence": 3.38, "under_conduction": 2.17}, "from the edges of amorphous SiO₂, eV": {"over_valence": 4.22, "under_conduction": 3.25}, "eV in a cell of twice the area": 0.76}}], "charge_states": [{"charge": "+2", "formation_energy_eV": {"HSE06": 4.44, "HISS": 4.53, "r²SCAN": 5.38}, "in_HSE06": {"net_spin_moment_mu_B": 0, "atoms": [{"atom": "Si130", "bonds_angstrom": {"O282": 1.6, "O189": 1.629, "O264": 1.639, "O167": 1.643}, "bond_angles_degrees": [104.8, 105.2, 105.4, 110.9, 115.0, 115.3], "iao_charge": 1.81, "iao_charge_in_the_clean_stack": 1.79}, {"atom": "Hf198", "bonds_angstrom": {"O248": 1.91, "O256": 1.938, "O205": 1.941, "O191": 1.962}, "bond_angles_degrees": [81.5, 95.0, 97.3, 116.8, 123.3, 130.1], "iao_charge": 1.62, "iao_charge_in_the_clean_stack": 1.64}, {"atom": "Hf148", "bonds_angstrom": {"O128": 1.947, "O230": 1.967, "O175": 2.032, "O143": 2.13, "O251": 2.226, "O219": 2.375}, "iao_charge": 1.58, "iao_charge_in_the_clean_stack": 1.58}, {"atom": "O278", "bonds_angstrom": {"Hf231": 1.904, "Hf190": 2.076}, "bond_angles_degrees": [110.0], "iao_charge": -0.73, "iao_charge_in_the_clean_stack": -0.74}, {"atom": "Hf150", "bonds_angstrom": {"O274": 1.962, "O234": 1.989, "O224": 2.04, "O154": 2.117, "O265": 2.151}, "iao_charge": 1.62, "iao_charge_in_the_clean_stack": 1.61}, {"atom": "O207", "bonds_angstrom": {"Hf213": 2.018, "Hf172": 2.212, "Hf267": 2.216, "Hf158": 2.764}, "bond_angles_degrees": [80.1, 88.9, 88.9, 104.6, 148.9, 166.5], "iao_charge": -0.8, "iao_charge_in_the_clean_stack": -0.84}, {"atom": "O163", "bonds_angstrom": {"Si203": 1.596, "Hf194": 1.998}, "bond_angles_degrees": [138.4], "iao_charge": -0.88, "iao_charge_in_the_clean_stack": -0.89}, {"atom": "Hf284", "bonds_angstrom": {"O202": 1.934, "O140": 2.007, "O191": 2.058, "O139": 2.164, "O185": 2.171, "O206": 2.302}, "iao_charge": 1.55, "iao_charge_in_the_clean_stack": 1.56}], "distances_across_the_defect_angstrom": {"Si130–Hf198": 4.93}, "new_bonds_angstrom": {"Si130–O264": 1.64, "O163–Hf194": 2.0, "O173–Hf231": 2.48}, "broken_bonds_angstrom": {"Hf148–O278": 2.96, "Hf150–O207": 3.28, "O163–Hf198": 4.56, "O163–Hf284": 3.75, "O191–Hf279": 3.1, "Hf194–O264": 3.79, "O248–Hf252": 3.37}, "largest_move_of_a_host_atom_angstrom": {"within 5 Å": 2.67, "beyond": 1.36}, "included_correction_for_periodic_images_eV": -0.55, "near_atoms_angstrom": {"O248": [1.72, -0.3, -1.28], "Hf198": [1.71, 1.5, -0.65], "O189": [0.95, -2.3, 0.93], "O167": [-1.43, -1.26, 1.87], "O282": [-1.23, -2.39, -0.44], "O256": [1.18, 2.22, 1.07], "Si130": [-0.67, -2.47, 1.06], "O139": [-1.78, 1.73, -2.07], "O191": [0.79, 2.22, -2.22], "Si286": [-2.9, -0.61, 1.63], "O262": [-3.33, -0.81, 0.07], "O272": [-3.06, 1.08, 1.54], "Hf183": [-3.29, 1.2, -0.83], "O212": [0.08, -0.44, -3.63], "Hf279": [2.01, -0.44, -3.22], "Hf213": [-2.79, -2.19, -1.59], "Si281": [1.73, -3.51, 0.18], "Hf172": [-1.84, 0.24, -3.69], "O205": [3.26, 2.12, -1.63], "O264": [-0.88, -3.97, 1.68], "O207": [-1.98, -1.95, -3.43], "Hf284": [-0.72, 3.28, -3.14], "O163": [-1.4, 4.71, 0.26], "O140": [-0.94, 1.95, -4.63], "Hf267": [-0.24, -2.19, -4.78], "Si203": [-0.26, -5.33, 0.98], "O202": [-2.14, 4.46, -2.57], "O206": [1.16, 4.6, -2.95], "Hf194": [-3.12, 5.02, -0.72], "Hf158": [-1.96, -4.7, -3.72], "O185": [-0.88, 4.7, -4.78], "O274": [-1.78, -3.48, -5.57], "O224": [-4.65, -1.64, -5.03], "O234": [-3.92, -4.44, -4.43], "Hf150": [-3.68, -3.18, -5.95], "O143": [3.44, 0.17, -7.55], "O219": [4.36, 2.78, -6.93], "O251": [-4.96, 0.72, -7.68], "O175": [2.46, 2.33, -8.57], "O265": [-4.85, -2.32, -7.54], "O154": [-4.04, -4.72, -7.36], "Hf148": [4.29, 1.54, -8.95], "O230": [-4.95, 2.36, -9.62], "O128": [4.1, 0.67, -10.68], "O278": [4.34, 4.08, -10.46], "Hf190": [-4.63, 3.67, -11.14], "Hf231": [3.48, 5.3, -11.64]}}, "change of HSE06's formation energy in a cell of twice the area, eV": -0.26, "higher_forms_without_the_electronic_search": {"r²SCAN": [{"eV_higher": 1.29, "net_spin_moment_mu_B": 0, "new_bonds_angstrom": {"Si130–O264": 1.8, "Hf161–O186": 2.6, "O173–Hf231": 2.54}, "broken_bonds_angstrom": {"O248–Hf252": 3.44}}]}}, {"charge": "0", "formation_energy_eV": {"HSE06": 5.72, "HISS": 6.1, "r²SCAN": 5.91}, "in_HSE06": {"net_spin_moment_mu_B": 0, "atoms": [{"atom": "Si130", "bonds_angstrom": {"O282": 1.656, "O189": 1.681, "O167": 1.705, "Hf198": 3.0}, "bond_angles_degrees": [99.4, 101.8, 102.2, 114.0, 117.0, 119.7], "iao_charge": 1.04, "iao_charge_in_the_clean_stack": 1.79}, {"atom": "Hf198", "bonds_angstrom": {"O256": 1.955, "O248": 2.077, "O191": 2.117, "O205": 2.137, "O163": 2.25, "Si130": 3.0}, "iao_charge": 1.51, "iao_charge_in_the_clean_stack": 1.64}], "distances_across_the_defect_angstrom": {"Si130–Hf198": 3.0}, "new_bonds_angstrom": {"Si130–Hf198": 3.0}, "largest_move_of_a_host_atom_angstrom": {"within 5 Å": 0.44, "beyond": 0.15}, "localised_orbitals": [{"eV": -0.89, "spin": "both", "filling": 1.0, "share_on_the_near_atoms": 0.92, "largest_shares": {"Si130": 0.45, "Hf198": 0.15, "O282": 0.08}}], "included_correction_for_periodic_images_eV": 0.0, "near_atoms_angstrom": {"Si130": [-0.28, -1.1, 0.21], "Hf198": [1.42, 1.23, -0.61], "O167": [-1.37, -0.93, 1.51], "O282": [-1.26, -1.68, -0.99], "O189": [0.52, -2.5, 0.71], "O256": [1.71, 1.67, 1.28], "O248": [2.27, -0.49, -1.41], "O139": [-1.83, 1.59, -2.07], "O163": [0.19, 3.11, -0.77], "O191": [0.93, 1.57, -2.64], "Si286": [-2.92, -0.6, 1.5], "O272": [-3.16, 1.09, 1.44], "O262": [-3.58, -0.85, 0.03], "O212": [-0.05, -0.71, -3.61], "Hf183": [-3.4, 1.14, -0.89], "Hf279": [1.91, -0.34, -3.36], "Si281": [1.41, -3.72, 0.19], "O205": [3.09, 2.21, -1.51]}}, "change of HSE06's formation energy in a cell of twice the area, eV": -0.01, "higher_forms_without_the_electronic_search": {"r²SCAN": [{"eV_higher": 0.72, "net_spin_moment_mu_B": 0, "new_bonds_angstrom": {"O149–Hf150": 2.13, "O171–Hf250": 2.61, "Hf172–O282": 2.44, "Hf197–O212": 2.51}, "broken_bonds_angstrom": {"O149–Hf172": 2.94, "Hf150–O154": 2.91, "O179–Hf250": 2.88, "O248–Hf252": 3.07}}]}}], "to_add_to_HSE06's_formation_energies_eV": {"with O from amorphous SiO₂ that is in equilibrium with the element Si": -4.29}, "charges_tried_and_not_held": {"HSE06": {"+1": "a hole lay in the stack's own filled states, wholly or in part"}, "r²SCAN": {"+1": "a hole lay in the stack's own filled states, wholly or in part"}}, "agreement_of_the_functionals": {"formation_energies_of_one_sign": "2 of 2"}, "run_times": ["r²SCAN relaxation in our DFT code (289 atoms): 183 s on 16 vCPUs (AMD EPYC).", "search of the defect's forms with the learned potential PET-MAD, 2 runs (288 atoms): 468 to 588 s each on 16 vCPUs (AMD EPYC).", "r²SCAN single point with a search for lower states in our DFT code (289 atoms): 187 s on 32 vCPUs (AMD EPYC).", "r²SCAN rough single points on the proposed forms in our DFT code (288 atoms): 280 s on 16 vCPUs (AMD EPYC 9755).", "r²SCAN relaxation in our DFT code, 11 runs (288 to 289 atoms): 15 to 43 s each on one H100.", "relaxations with a learned potential, and not DFT, 4 runs (288 atoms): 7 to 13 s each on one shared H100.", "r²SCAN single point with a search for lower states in our DFT code, 2 runs (288 atoms): 20 s each on one H100.", "HSE06 relaxation in our DFT code (289 atoms): 627 s on 32 vCPUs (AMD EPYC).", "HSE06 single point with a search for lower states in our DFT code (289 atoms): 73 s on one H200.", "HSE06 relaxation in our DFT code, 6 runs (288 to 577 atoms): 31 to 150 s each on one H100.", "HSE06 single point with a search for lower states in our DFT code, 2 runs (288 atoms): 75 to 77 s each on one H100.", "HISS single point with a search for lower states in our DFT code, 2 runs (288 atoms): 96 s each on one H100.", "HISS single point with a search for lower states in our DFT code (289 atoms): 122 s on one H200.", "TASK single point with a search for lower states in our DFT code, 2 runs (288 atoms): 20 to 33 s each on one H100.", "TASK single point with a search for lower states in our DFT code (289 atoms): 224 s on 32 vCPUs (AMD EPYC).", "HSE06 relaxation in our DFT code (578 atoms): 91 s on one H200."]}